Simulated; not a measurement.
{"formula": "CuCrTiSe4", "space_group": "Imma", "property": "electric field gradients and quadrupole couplings", "method": {"name": "r²SCAN", "program": "dft", "known_error": "In our tests on 74 crystals, none a known magnet or with a U, 83 quadrupole couplings lay typically 10% from the measured ones, but small ones can be far off, and in four salts with nearly degenerate d orbitals Fe's Mössbauer splittings were mostly 1.6 to 3 times too large."}, "notes": ["The gradients are for atoms at rest. Vzz is the tensor's principal value of largest size. A coupling is the size of eQVzz/h, for the isotope's tabulated quadrupole moment Q (Stone, IAEA, INDC(NDS)-0833, 2021). A site's number counts its element's sites in the structure's order.", "The gradients are those of the magnetic state, whose order, uneven filling of the orbitals or slight distortion can give a site a gradient or an asymmetry that the structure's symmetry forbids. Where it makes a site's atoms differ, the largest is given. An NQR line leaves out the hyperfine field of that order, which would split it.", "The remaining notes are on the crystal's structure and ground state.", "r²SCAN can give a metal moments that are too large, or that the real one lacks, and can choose the wrong order."], "caution": "Some of these results are doubtful; see the notes after them.", "values": {"sites": {"Cu": {"Vzz_1e21_V_per_m2": -1.05, "asymmetry": 0.72, "Vzz_axis": "along a", "isotope": "63Cu", "quadrupole_coupling_size_MHz": 5.61, "highest_NQR_line_MHz": 3.04}, "Cr": {"Vzz_1e21_V_per_m2": -1.01, "asymmetry": 0.8, "isotope": "53Cr", "quadrupole_coupling_size_MHz": 3.68, "highest_NQR_line_MHz": 2.02}, "Ti": {"Vzz_1e21_V_per_m2": 1.3, "asymmetry": 0.53, "isotope": "49Ti", "quadrupole_coupling_size_MHz": 7.74, "highest_NQR_line_MHz": 1.61}, "Se1": {"Vzz_1e21_V_per_m2": 3.95, "asymmetry": 0.79}, "Se2": {"Vzz_1e21_V_per_m2": -5.45, "asymmetry": 0.39}}}, "structure": {"cell": {"a": 7.321, "b": 7.491, "c": 10.461}, "sites": [["Cu", "4e", 0, 0.25, 0.6251], ["Cr", "4a", 0, 0, 0], ["Ti", "4c", 0.25, 0.25, 0.25], ["Se", "8h", 0, 0.0096, 0.2441], ["Se", "8i", 0.2354, 0.25, 0.0057]], "relaxed_in": "r²SCAN", "starting_structure": "a calculated one from the Materials Project"}, "ground_state": {"method": "r²SCAN", "program": "dft", "energy_above_hull_meV_per_atom": 0, "magnetic_order": "antiferromagnetic"}, "notes_on_the_results": {"notes": ["By Löwdin's projections, Cu's d orbitals hold 9.76 electrons, and dxy + dx²−y² − (dxz + dyz)/2 − dz² is −0.01, with z along the axis of Vzz. These counts move charge from anions to cations, so they compare only between sites with like neighbours, and to about 0.03 electron. A positive imbalance makes Vzz more positive, but uneven p orbitals, which aren't counted, often outweigh it.", "At Cr, Ti, Se1 and Se2, a coarser mesh of k-points may change the gradient by up to a quarter, or by 0.04 × 10²¹ V/m² where it is small.", "The remaining notes are on the crystal's structure and ground state.", "The ground state's bands, in r²SCAN, touch or overlap only slightly, and that functional can close a real gap."]}, "run_times": {"this_property": ["r²SCAN single point with electric field gradients, 2 runs (28 atoms, spin-polarised): 56 s (96 k-points) and 89 s (200 k-points) on 16 vCPUs (AMD EPYC).", "r²SCAN single point (28 atoms, 150 k-points, spin-polarised): 1.7 min on 16 vCPUs (AMD EPYC).", "Together these used 65 vCPU-minutes."]}}